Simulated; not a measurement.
{"material": "amorphous Si₂₃Te₇₇", "family": "selector and phase-change alloys", "design": {"base": "Te", "second": "Si", "second_percent": 23, "third": null, "third_percent": 0, "fourth": null, "fourth_percent": 0}, "nominal_atomic_percent": {"Si": 23.0, "Te": 77.0}, "method": "One cell of this glass, which learned potentials quenched from the melt and DFT then relaxed. One cell's values scatter about the glass's. The melts were cooled under a load, which was chosen to bring six trial glasses near their measured densities. So fast a quench leaves more disorder than a real glass has, and the composition may really crystallise or unmix. VASP then calculated the cells in r²SCAN+rVV10 at one k-point, without spin. A cell counts as relaxed if no force is over 0.15 eV/Å. A learned potential proposes how the ions follow a strain or a field, and directions in which it slides are pinned. That can leave one cell's modulus a fifth too high. The moduli are Voigt's averages, an upper bound. Neighbours are counted within 0.4 Å of the sum of their covalent radii but not across four-membered rings, and their means are over the atoms. The mean bond length averages each kind of bond's median. The formation energy is from the elements' crystals and molecules, whose runs had their own cutoff and k-meshes, with no correction. The electrons' responses are plain r²SCAN's. The spectrum is of independent electrons on a finer mesh, with the empty bands raised by HSE06's shift. Tauc's line is fitted where α is 100,000 to 400,000 per cm. The index is at 1550 nm, from that spectrum alone. The index leaves out the defects' absorption, below the Tauc gap or under 0.25 eV in r²SCAN. A nearly gapless cell's index can be a fifth from the others'.", "check_against_measurements": {"summary": "Against measurements on chalcogenide films and glasses, this method's mean error, and its root-mean-square error in a change, were: density 3% low and 4% (32 cases, and 1 with no value); Young's modulus 14% low and 20% (32 cases); index 7% high and 11% (18 cases); dielectric constant κ 4% high and 24% (8 cases, and 2 with no value); Tauc gap 22% low and 29% (27 cases). Over amorphous materials of all sorts, they were 1% high and 2% for 50 bond lengths, and 1% high and 13% for 53 coordination numbers. Between like materials the Tauc gap did no better than predicting no change. There were too few cases to judge dielectric constant κ. No formation energy or thermal conductivity was compared.", "properties": {"density": {"bar": "met", "least_change_taken_as_resolved": "10%"}, "Young's modulus": {"bar": "missed, with an error in a change of 20%, against a bar of 13% and 44% for predicting no change", "least_change_taken_as_resolved": "22%"}, "refractive index": {"bar": "missed, with an error in a change of 11%, against a bar of 3.5% and 22% for predicting no change", "least_change_taken_as_resolved": "13%"}, "mean bond length": {"bar": "missed, with an error in a change of 2.7% among films, against a bar of 2% and 22% for predicting no change", "least_change_taken_as_resolved": "4%"}, "mean coordination number": {"bar": "missed, with an error in a change of 13% (15% among films), against a bar of 10% and 69% for predicting no change", "least_change_taken_as_resolved": "17%"}}, "failed": {"Tauc gap, between like materials": "an error in a change of 29%, against a bar of 9% and 24% for predicting no change"}}, "atoms_in_the_cell": {"Si": 23, "Te": 77}, "density_g_per_cm3": 4.906, "youngs_modulus_gpa": 20.366, "mean_coordination": 2.56, "mean_bond_length_angstrom": 2.628, "formation_energy_ev_per_atom": 0.043, "bulk_modulus_gpa": 15.397, "shear_modulus_gpa": 7.958, "failures": [], "structure_from_the_learned_potential": {"cubic_cell_side_angstrom": 15.207, "positions_angstrom": {"Si": [[11.032, 15.101, 2.463], [3.348, 4.873, 2.388], [11.285, 13.39, 13.296], [10.477, 0.303, 14.045], [4.079, 2.81, 11.363], [11.449, 5.306, 12.829], [12.259, 9.167, 13.743], [13.643, 7.967, 3.638], [10.61, 1.826, 12.236], [9.806, 11.633, 12.727], [10.637, 5.677, 3.908], [3.414, 13.283, 2.632], [1.457, 10.99, 5.022], [5.948, 5.89, 11.273], [1.821, 14.161, 14.452], [4.882, 0.028, 9.104], [4.202, 7.22, 10.385], [6.814, 4.106, 3.596], [14.726, 8.724, 7.166], [14.359, 12.498, 7.587], [4.388, 3.771, 9.268], [12.454, 2.377, 4.771], [10.064, 14.086, 9.965]], "Te": [[8.91, 4.671, 2.306], [6.802, 4.591, 9.264], [5.77, 7.854, 1.215], [3.287, 6.632, 0.524], [0.666, 7.045, 12.993], [11.209, 6.068, 10.429], [13.328, 12.61, 14.589], [9.013, 13.755, 1.739], [9.392, 1.315, 10.089], [1.404, 14.108, 10.489], [14.529, 7.197, 1.397], [6.323, 12.285, 6.752], [13.006, 2.255, 11.488], [10.57, 7.72, 7.356], [14.731, 10.329, 3.384], [14.917, 14.874, 13.343], [12.312, 13.831, 11.037], [1.636, 2.895, 14.425], [7.758, 8.208, 8.605], [6.454, 0.053, 3.717], [14.327, 0.889, 4.011], [9.64, 5.381, 6.233], [11.393, 6.989, 14.699], [5.489, 0.724, 11.436], [12.505, 3.062, 7.221], [5.054, 4.378, 13.083], [0.064, 11.722, 9.816], [12.989, 14.649, 7.601], [11.095, 8.128, 3.413], [1.945, 9.346, 6.807], [7.049, 14.71, 7.863], [10.445, 13.497, 7.523], [3.429, 0.858, 14.992], [1.187, 3.713, 2.146], [10.04, 11.845, 3.819], [0.874, 2.821, 5.153], [5.094, 9.285, 9.307], [2.761, 5.687, 8.949], [8.113, 0.39, 14.788], [5.315, 3.466, 1.698], [14.19, 6.682, 5.75], [8.255, 12.621, 10.987], [9.423, 3.848, 13.194], [14.921, 8.148, 9.625], [8.572, 10.563, 7.133], [13.533, 4.092, 13.478], [1.153, 13.18, 1.495], [3.557, 13.14, 8.862], [3.688, 11.038, 3.821], [7.546, 10.485, 2.959], [7.165, 8.963, 5.212], [4.213, 11.165, 14.944], [7.551, 6.51, 14.911], [11.523, 10.533, 0.526], [5.34, 13.467, 0.994], [2.964, 8.468, 12.229], [8.534, 10.561, 14.636], [15.12, 2.254, 7.763], [11.14, 9.827, 11.575], [12.727, 4.417, 3.257], [6.075, 5.868, 5.27], [6.11, 10.2, 13.101], [13.776, 5.653, 9.583], [3.65, 0.052, 4.15], [14.758, 9.611, 13.491], [3.657, 1.871, 7.793], [1.635, 8.637, 2.001], [12.953, 10.533, 6.823], [6.731, 2.326, 5.348], [12.04, 1.259, 0.597], [0.861, 13.271, 5.871], [1.625, 2.407, 11.526], [2.862, 12.532, 12.816], [7.733, 7.449, 12.194], [3.336, 5.696, 4.753], [10.227, 1.306, 4.416], [12.598, 13.443, 3.468]]}}, "structure_relaxed_by_dft": {"cubic_cell_side_angstrom": 15.247, "positions_angstrom": {"Si": [[11.044, 15.245, 2.382], [3.349, 4.799, 2.391], [11.328, 13.463, 13.281], [10.549, 0.336, 13.966], [4.227, 2.792, 11.444], [11.534, 5.353, 12.766], [12.276, 9.186, 13.746], [13.71, 7.931, 3.677], [10.67, 1.855, 12.161], [9.822, 11.728, 12.777], [10.658, 5.648, 3.911], [3.338, 13.383, 2.672], [1.459, 11.028, 5.019], [5.982, 5.94, 11.396], [1.747, 14.284, 14.513], [4.951, 15.239, 9.169], [4.196, 7.205, 10.501], [6.853, 4.071, 3.636], [14.82, 8.742, 7.193], [14.421, 12.49, 7.634], [4.497, 3.769, 9.352], [12.497, 2.405, 4.784], [10.059, 14.096, 9.937]], "Te": [[8.917, 4.715, 2.3], [6.893, 4.679, 9.375], [5.634, 7.977, 1.248], [3.265, 6.593, 0.551], [0.645, 7.061, 13.038], [11.348, 6.171, 10.379], [13.357, 12.683, 14.597], [8.987, 13.922, 1.669], [9.416, 1.302, 10.033], [1.365, 14.265, 10.571], [14.615, 7.173, 1.454], [6.194, 12.206, 6.855], [13.037, 2.323, 11.355], [10.483, 7.733, 7.361], [14.776, 10.323, 3.387], [14.891, 15.019, 13.388], [12.324, 13.811, 10.982], [1.592, 2.953, 14.481], [7.59, 8.051, 8.6], [6.432, 15.153, 3.723], [14.362, 0.929, 3.963], [9.661, 5.37, 6.241], [11.425, 6.992, 14.664], [5.563, 0.651, 11.511], [12.574, 3.03, 7.25], [5.174, 4.364, 13.187], [0.124, 11.792, 9.887], [12.969, 14.599, 7.522], [11.168, 8.069, 3.363], [1.988, 9.384, 6.794], [7.056, 14.634, 7.842], [10.415, 13.5, 7.494], [3.386, 0.916, 15.069], [1.195, 3.615, 2.201], [10.111, 12.019, 3.889], [0.914, 2.659, 5.282], [5.031, 9.265, 9.355], [2.785, 5.621, 9.081], [8.178, 0.383, 14.739], [5.352, 3.399, 1.748], [14.23, 6.681, 5.834], [8.24, 12.667, 11.023], [9.49, 3.895, 13.087], [15.077, 8.171, 9.634], [8.434, 10.488, 7.34], [13.564, 4.067, 13.436], [1.099, 13.219, 1.499], [3.542, 13.198, 8.963], [3.678, 11.102, 3.785], [7.624, 10.613, 2.939], [7.43, 8.985, 5.101], [4.161, 11.308, 15.006], [7.501, 6.644, 15.02], [11.568, 10.584, 0.487], [5.265, 13.615, 1.012], [2.997, 8.433, 12.378], [8.554, 10.624, 14.685], [15.106, 2.015, 7.808], [11.146, 9.921, 11.593], [12.79, 4.444, 3.301], [6.051, 5.876, 5.249], [6.086, 10.475, 13.196], [13.902, 5.674, 9.565], [3.64, 0.061, 4.245], [14.79, 9.622, 13.568], [3.824, 1.877, 7.844], [1.649, 8.66, 2.006], [13.029, 10.536, 6.815], [6.815, 2.195, 5.304], [12.005, 1.4, 0.533], [0.849, 13.296, 5.882], [1.769, 2.408, 11.605], [2.807, 12.685, 12.834], [7.746, 7.491, 12.333], [3.327, 5.582, 4.78], [10.277, 1.323, 4.402], [12.543, 13.454, 3.379]]}}, "run_times": ["melt and quench on a learned NEP in LAMMPS, and an anneal on PET-MAD-S 1.6, 6 runs (100 atoms): 969 to 1,276 s each on 4 vCPUs (AMD EPYC).", "r²SCAN+rVV10 relaxation in VASP, 6 runs (100 atoms): 548 to 1,956 s each on 16 vCPUs (AMD EPYC, Intel Xeon).", "r²SCAN response to a field in VASP, 3 runs (100 atoms): 1,210 to 14,522 s each on 16 vCPUs (AMD EPYC, Intel Xeon).", "r²SCAN+rVV10 force constants in VASP, 3 runs (100 atoms): 489 to 636 s each on 16 vCPUs (AMD EPYC, Intel Xeon).", "r²SCAN+rVV10 elastic constants in VASP, 6 runs (100 atoms): 700 to 1,552 s each on 16 vCPUs (AMD EPYC, Intel Xeon).", "HSE06 levels in VASP, 4 runs (100 atoms): 135 to 230 s each on 16 vCPUs (AMD EPYC, Intel Xeon).", "r²SCAN optical spectrum in VASP, 4 runs (100 atoms): 522 to 887 s each on 16 vCPUs (AMD EPYC).", "r²SCAN response to a field in VASP, with no result: 117 s on 16 vCPUs (AMD EPYC)."]}